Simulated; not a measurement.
{"conductor": "Ti (hcp)", "boundary": "(10-15)[1-210] symmetric tilt boundary", "disorientation_deg": 40, "series": ["The resistance of grain boundaries in Ti (hcp): symmetric tilt about [1-210]", "The resistance of the (10-15)[1-210] symmetric tilt boundary in hcp conductors"], "method": "Landauer transmission at zero bias between two semi-infinite perfect crystals, from plane-wave PAW DFT in our DFT code, in r²SCAN, PBEsol and LDA, all on one structure. The junction's potential comes from a slab of 126 atoms, with about 15 Å or more of each crystal, k-points that span 38 Å or more, a Gaussian smearing of 0.1 eV and no search for lower electronic states. Each crystal's potential comes from a bulk run of its own. The plane waves fade out smoothly around 360 eV in r²SCAN, 330 eV in PBEsol and 360 eV in LDA. The conductance per area, G, is averaged over the electrons' energies at 300 K, with the atoms at rest, and is summed over 818 inequivalent k-points in r²SCAN, which the program refined. With G₁ and G₂ the perfect crystals' ballistic conductances, the specific resistance is 1/G − (1/G₁ + 1/G₂)/2, a formula that takes the arriving electrons' directions to be randomised. G is both spins' sum, as if they mixed freely in the crystals. 1 fΩ m² is 10⁻¹⁵ Ω m². In r²SCAN, PBEsol and LDA we left out the program's second self-consistent run, at 300 K and on refined k-points.", "structure_found_by": "The clean boundary is flat, ordered and at 0 K. 938 trials on interatomic potentials, ranked by the learned potential PET-MAD, proposed its forms. r²SCAN relaxed the best in a periodic bicrystal, whose boundaries are about 13 Å apart, and this is the lowest that ended soundly, or the simplest that ties with it. It was then set between two perfect crystals at r²SCAN's lattice, which were held at the offset of that bicrystal's grains, and r²SCAN relaxed the 25 Å between them again, in a slab with about 7 Å or more of each.", "tests": "On 15 ordered grain boundaries in 11 conductors, 25 Å of each crystal in the slab changed the resistance by at most 0.5%. Relaxing a region about 10 Å thicker around each of those boundaries changed its resistance by at most 2%. As a second code, SIESTA with TBtrans repeated 200 of our smaller ordered boundaries in PBEsol, on the same structures and by the same formula. Of those, 95 had a guest, and 183 were drawn at random. It gave no result on 2 more. Our DFT code's whole resistance differed from SIESTA's by a median 1.3%, and by at most 20%.", "lab_check": "This method missed its lab check. As a share of what measured polycrystals show for each boundary crossed, which is itself uncertain by up to twofold, the median resistance of clean coincidence boundaries was about 90% in Al, 20% in Cu and 20% in Ni. Against less certain measurements it was about 50% in Au and 80% in Mo. Aluminium's coherent twin resisted 9 times as much as in its one measurement, in each of two programs. Earlier studies by this method missed too, as real boundaries in bulk metals resisted more than the calculated ones.", "doubts": ["Some of these results are doubtful; see the notes after them."], "results": {"r²SCAN": {"specific_resistance_fOhm_m2": 2.29, "conductance_per_fOhm_m2": 0.2658, "perfect_crystal's_ballistic_conductance_per_fOhm_m2": 0.68, "percent_of_channels_reflected": 60.9, "specific_resistance_by_spin_fOhm_m2": {"up": 4.81, "down": 4.36}, "largest_moment_inside_each_crystal_muB": [-0.13, 0.1], "program's_estimate_of_the_k_sum's_error_in_the_conductance_percent": 0.8}, "PBEsol": {"specific_resistance_fOhm_m2": 1.93, "conductance_per_fOhm_m2": 0.2993, "perfect_crystal's_ballistic_conductance_per_fOhm_m2": 0.706, "percent_of_channels_reflected": 57.6, "specific_resistance_by_spin_fOhm_m2": {"up": 3.85, "down": 3.85}, "program's_estimate_of_the_k_sum's_error_in_the_conductance_percent": 0.9}, "LDA": {"specific_resistance_fOhm_m2": 1.86, "conductance_per_fOhm_m2": 0.3064, "perfect_crystal's_ballistic_conductance_per_fOhm_m2": 0.713, "percent_of_channels_reflected": 57.0, "specific_resistance_by_spin_fOhm_m2": {"up": 3.72, "down": 3.72}, "program's_estimate_of_the_k_sum's_error_in_the_conductance_percent": 0.8}}, "range_across_methods_as_percent_of_their_mean": 21.2, "resistivity_that_one_such_boundary_across_a_line_every_10_nm_would_add_uOhm_cm": {"r²SCAN": 22.9, "PBEsol": 19.3, "LDA": 18.6}, "copper_calculated_likewise": {"boundary": "Σ5 (210)[001] symmetric tilt boundary", "specific_resistance_fOhm_m2": {"r²SCAN": 0.142, "PBEsol": 0.14, "LAK": 0.146}, "this_boundary's_over_that": {"r²SCAN": 16, "PBEsol": 14}}, "the_boundary": {"about": "In r²SCAN, for the clean boundary in the periodic bicrystal. A bond joins atoms within 3.52 Å. An atom is disturbed if its neighbours lie, as a root mean square, over a tenth of the shortest bond from their places in either grain.", "lattice_constants_A": [2.936, 2.936, 4.638], "energy_J_m2": 0.903, "excess_volume_A3_per_A2": 0.0, "repeat's_area_A2": 39.7, "the_boundary's_plane_is": "a glide plane", "disturbed_atoms_per_nm2": 30.2, "net_bonds_missing_per_nm2": 2.5, "shortest_distances_A": {"bicrystal": {"Ti–Ti": 2.49}, "bulk": {"Ti–Ti": 2.87}}}, "its_electrons": {"method": "r²SCAN", "percent_reflected_at_0.15_eV_below_the_Fermi_level_at_it_and_0.15_eV_above": [57, 61, 61], "least_and_most_moment_muB": {"Ti": [-0.29, 0.53]}}, "structure": {"repeat_in_the_plane_A": [[2.9357, 0.0, 0.0], [-1.4679, 13.5318, 0.0]], "lower_crystal": {"fills_the_heights_below_A": 0.437, "vectors_A": [[-2.9357, 0.0, 0.0], [1.4679, -13.5318, 0.0], [-1.4679, 2.3884, 0.8715]], "atoms_A": [["Ti", -1.101, 12.537, 6.175], ["Ti", 0.367, 12.538, 8.644]]}, "atoms_between_A": [["Ti", 0.367, 4.574, 0.801], ["Ti", 0.365, 11.739, 0.95], ["Ti", 1.836, 6.971, 1.662], ["Ti", 0.364, 0.592, 1.821], ["Ti", 0.37, 9.355, 2.551], ["Ti", 1.837, 2.976, 2.688], ["Ti", -1.102, 11.736, 3.423], ["Ti", 0.372, 5.376, 3.53], ["Ti", 1.822, 0.585, 4.287], ["Ti", 1.843, 7.769, 4.431], ["Ti", 0.366, 2.974, 5.15], ["Ti", 0.359, 10.157, 5.325], ["Ti", 1.844, 5.398, 5.983], ["Ti", -1.136, 12.534, 6.203], ["Ti", 0.389, 7.772, 6.91], ["Ti", 1.841, 1.365, 7.062], ["Ti", -1.1, 10.169, 7.816], ["Ti", 0.398, 3.797, 7.806], ["Ti", 0.274, 12.53, 8.69], ["Ti", 1.903, 6.196, 8.793], ["Ti", 0.36, 1.321, 9.501], ["Ti", 0.37, 8.541, 9.646], ["Ti", 1.879, 3.88, 10.217], ["Ti", 1.616, 10.938, 10.605], ["Ti", 0.546, 6.125, 11.328], ["Ti", 0.564, 13.38, 11.73], ["Ti", 0.403, 2.297, 11.881], ["Ti", -0.899, 8.393, 12.043], ["Ti", -0.085, 11.12, 13.04], ["Ti", 2.117, 4.354, 13.111], ["Ti", 1.302, 1.627, 14.108], ["Ti", 1.137, 9.063, 14.269], ["Ti", -0.17, 6.614, 14.421], ["Ti", 1.28, 12.891, 14.823], ["Ti", 0.882, 4.172, 15.545], ["Ti", -0.323, 10.646, 15.933], ["Ti", 2.572, 1.775, 16.505], ["Ti", 1.094, 8.087, 16.649], ["Ti", -0.298, 12.962, 17.357], ["Ti", -0.46, 5.764, 17.46], ["Ti", 1.132, 10.563, 18.344], ["Ti", 1.102, 3.403, 18.334], ["Ti", -0.361, 8.131, 19.088], ["Ti", 2.59, 1.006, 19.241], ["Ti", 1.065, 5.768, 19.947], ["Ti", -0.358, 12.164, 20.168], ["Ti", -0.375, 3.391, 20.826], ["Ti", 1.1, 9.74, 21.0], ["Ti", 1.109, 1.003, 21.72], ["Ti", -0.379, 7.351, 21.864], ["Ti", 1.106, 12.142, 22.62], ["Ti", 1.099, 4.97, 22.728], ["Ti", -0.365, 9.742, 23.462], ["Ti", 2.572, 2.589, 23.599], ["Ti", 1.098, 7.358, 24.33], ["Ti", 1.102, 0.205, 24.489], ["Ti", -0.369, 4.973, 25.201], ["Ti", 1.101, 11.34, 25.35]], "upper_crystal": {"fills_the_heights_above_A": 25.713, "vectors_A": [[2.9357, 0.0, 0.0], [-1.4679, 13.5318, 0.0], [1.4679, -2.3884, 0.8715]], "atoms_A": [["Ti", 2.569, 0.995, 19.25], ["Ti", 1.101, 0.994, 21.719]]}}, "notes_on_the_results": {"doubts": ["In PBEsol and LDA: the program warned of lost moment."]}, "run_times": ["r²SCAN relaxation between two leads, in our DFT code (90 atoms): 681 s on 32 vCPUs (AMD EPYC).", "r²SCAN transmission in our DFT code (126 atoms): 255 s on one H100.", "PBEsol transmission in our DFT code (126 atoms): 292 s on one H100.", "LDA transmission in our DFT code (126 atoms): 248 s on one H100."]}